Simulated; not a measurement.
{"formula": "Zr2CuGe", "space_group": "P2_1/m", "property": "magnetic moments under pressure", "method": {"name": "r²SCAN, from cells of slightly less and more volume with the shape and atoms relaxed, at 0 K", "program": "dft", "known_error": "In our tests of r²SCAN on three strongly magnetic metals, the net moment's fall with pressure was within 12% of the measured one in two of them, but three times too small in YFe₂, and in 29 crystals whose d ln m/d ln V was 1 or more, another meta-GGA found no magnetic order in half, and typically differed by a factor of two in the rest."}, "caution": "The crystal's structure or ground state is in some doubt; see the notes after the results.", "structure": {"cell": {"a": 5.42, "b": 3.792, "c": 7.605, "beta": 110.37}, "sites": [["Zr", "2e", 0.2091, 0.25, 0.4213], ["Zr", "2e", 0.2074, 0.25, 0.9331], ["Cu", "2e", 0.6486, 0.25, 0.7888], ["Ge", "2e", 0.6544, 0.25, 0.2899]], "relaxed_in": "r²SCAN", "starting_structure": "a calculated one from the Alexandria database"}, "values": {"log_moment_slope_with_log_volume": 3.1, "hydrostatic_bulk_modulus_GPa": 133}, "ground_state": {"method": "r²SCAN", "program": "dft", "energy_above_hull_meV_per_atom": 60, "magnetic_order": "ferromagnetic", "kind_of_order_is_decided_in_this_method": false}, "notes_on_the_results": {"notes": ["With 2% less and more volume (steps of 0.02 in ln V), and the shape and atoms relaxed, in the same magnetic order, the pressure changes by +2.77 and −2.56 GPa, which is a bulk modulus of 133 GPa. Each 1% of volume changes a by 0.28%, b by 0.26% and c by 0.48%, and the angles too.", "The integral of the spin density's size, which is 0.10 μB per atom, changes by −6.89% when squeezed and by +5.51% when stretched, so d ln m/d ln V is 3.10. The net moment changes by −0.023 and +0.018 μB per formula unit.", "The remaining notes are on the crystal's structure and ground state.", "The magnetic order is undecided, since the lowest states are too close to rank with confidence. DFT often gives a metal weak moments that the real one lacks, so this one's may not be real."]}, "run_times": {"this_property": ["r²SCAN relaxation in a fixed cell, 9 runs (8 atoms, 630 k-points, spin-polarised): from 26 s (2 steps) to 2.3 min (4 steps) on 16 vCPUs, summing to 9.0 min."]}}